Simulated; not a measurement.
{"formula": "C24H34O2S2", "space_group": "P-1", "property": "electric field gradients and quadrupole couplings", "method": {"name": "r²SCAN+rVV10", "program": "dft", "known_error": "In our tests on 74 crystals, 83 quadrupole couplings of various elements lay typically 10% from the measured ones, and within 25% four times in five, though small ones can be far off."}, "notes": ["The gradients are for atoms at rest. Vzz is the tensor's principal value of largest size. A coupling is the size of eQVzz/h, for the isotope's tabulated quadrupole moment Q (Stone, IAEA, INDC(NDS)-0833, 2021). A site's number counts its element's sites in the structure's order.", "Our tests had no ²H. Where water or a CH₃, NH₃ or NH₄ group turns, a measured coupling is an average, and can be far smaller.", "The remaining notes are on the crystal's structure and ground state.", "In a crystal of molecules, the gap in r²SCAN+rVV10 was typically 35 to 45% narrower than by G₀W₀ in our tests."], "caution": "Some of these results are doubtful; see the notes after them.", "structure": {"cell": {"a": 4.965, "b": 6.951, "c": 15.914, "alpha": 98.21, "beta": 93.86, "gamma": 96.42}, "sites": [["C", "2i", 0.0653, 0.4902, 0.3492], ["C", "2i", 0.0975, 0.2094, 0.6184], ["C", "2i", 0.1009, 0.398, 0.6004], ["C", "2i", 0.1863, 0.2703, 0.9358], ["C", "2i", 0.1954, 0.5924, 0.2923], ["C", "2i", 0.2041, 0.051, 0.9218], ["C", "2i", 0.2417, 0.0504, 0.5828], ["C", "2i", 0.3773, 0.5186, 0.2272], ["C", "2i", 0.3889, 0.9865, 0.8533], ["C", "2i", 0.4124, 0.303, 0.2253], ["C", "2i", 0.4141, 0.7683, 0.8452], ["C", "2i", 0.4283, 0.088, 0.5144], ["H", "2i", 0.0004, 0.9708, 0.9048], ["H", "2i", 0.0534, 0.3109, 0.9859], ["H", "2i", 0.0819, 0.338, 0.353], ["H", "2i", 0.1073, 0.3183, 0.8775], ["H", "2i", 0.2121, 0.2152, 0.2159], ["H", "2i", 0.221, 0.455, 0.553], ["H", "2i", 0.2104, 0.6851, 0.8335], ["H", "2i", 0.2761, 0.0058, 0.9817], ["H", "2i", 0.2954, 0.5415, 0.164], ["H", "2i", 0.3114, 0.0207, 0.7917], ["H", "2i", 0.3096, 0.1291, 0.4607], ["H", "2i", 0.3871, 0.3533, 0.9544], ["H", "2i", 0.4084, 0.9294, 0.1318], ["H", "2i", 0.4244, 0.7832, 0.4619], ["H", "2i", 0.4231, 0.3927, 0.7616], ["H", "2i", 0.4947, 0.7206, 0.7131], ["H", "2i", 0.5002, 0.2644, 0.0938], ["O", "2i", 0.2105, 0.8906, 0.6078], ["S", "2i", 0.1148, 0.8285, 0.3018]], "relaxed_in": "r²SCAN+rVV10", "starting_structure": "a measured one from the Crystallography Open Database"}, "values": {"sites": {"C1": {"Vzz_1e21_V_per_m2": 2.23, "asymmetry": 0.39}, "C2": {"Vzz_1e21_V_per_m2": -2.03, "asymmetry": 0.87}, "C3": {"Vzz_1e21_V_per_m2": 2.92, "asymmetry": 0.11}, "C4": {"Vzz_1e21_V_per_m2": 0.33, "asymmetry": 0.32}, "C5": {"Vzz_1e21_V_per_m2": -2.7, "asymmetry": 0.35}, "C6": {"Vzz_1e21_V_per_m2": -0.38, "asymmetry": 0.82}, "C7": {"Vzz_1e21_V_per_m2": 4.66, "asymmetry": 0.18}, "C8": {"Vzz_1e21_V_per_m2": 0.95, "asymmetry": 0.28}, "C9": {"Vzz_1e21_V_per_m2": -0.4, "asymmetry": 0.18}, "C10": {"Vzz_1e21_V_per_m2": 0.72, "asymmetry": 0.91}, "C11": {"Vzz_1e21_V_per_m2": -0.33, "asymmetry": 0.37}, "C12": {"Vzz_1e21_V_per_m2": 0.71, "asymmetry": 0.38}, "H1": {"Vzz_1e21_V_per_m2": 2.74, "asymmetry": 0.03, "isotope": "2H", "quadrupole_coupling_size_MHz": 0.189, "highest_NQR_line_MHz": 0.143}, "H2": {"Vzz_1e21_V_per_m2": 2.79, "asymmetry": 0.02, "isotope": "2H", "quadrupole_coupling_size_MHz": 0.193, "highest_NQR_line_MHz": 0.146}, "H3": {"Vzz_1e21_V_per_m2": 2.87, "asymmetry": 0.06, "isotope": "2H", "quadrupole_coupling_size_MHz": 0.198, "highest_NQR_line_MHz": 0.152}, "H4": {"Vzz_1e21_V_per_m2": 2.8, "asymmetry": 0.02, "isotope": "2H", "quadrupole_coupling_size_MHz": 0.194, "highest_NQR_line_MHz": 0.146}, "H5": {"Vzz_1e21_V_per_m2": 2.71, "asymmetry": 0.03, "isotope": "2H", "quadrupole_coupling_size_MHz": 0.187, "highest_NQR_line_MHz": 0.142}, "H6": {"Vzz_1e21_V_per_m2": 2.91, "asymmetry": 0.04, "isotope": "2H", "quadrupole_coupling_size_MHz": 0.201, "highest_NQR_line_MHz": 0.153}, "H7": {"Vzz_1e21_V_per_m2": 2.71, "asymmetry": 0.03, "isotope": "2H", "quadrupole_coupling_size_MHz": 0.187, "highest_NQR_line_MHz": 0.142}, "H8": {"Vzz_1e21_V_per_m2": 2.73, "asymmetry": 0.02, "isotope": "2H", "quadrupole_coupling_size_MHz": 0.189, "highest_NQR_line_MHz": 0.143}, "H9": {"Vzz_1e21_V_per_m2": 2.69, "asymmetry": 0.04, "isotope": "2H", "quadrupole_coupling_size_MHz": 0.186, "highest_NQR_line_MHz": 0.141}, "H10": {"Vzz_1e21_V_per_m2": 2.69, "asymmetry": 0.01, "isotope": "2H", "quadrupole_coupling_size_MHz": 0.186, "highest_NQR_line_MHz": 0.14}, "H11": {"Vzz_1e21_V_per_m2": 2.71, "asymmetry": 0.04, "isotope": "2H", "quadrupole_coupling_size_MHz": 0.187, "highest_NQR_line_MHz": 0.142}, "H12": {"Vzz_1e21_V_per_m2": 2.8, "asymmetry": 0.02, "isotope": "2H", "quadrupole_coupling_size_MHz": 0.193, "highest_NQR_line_MHz": 0.146}, "H13": {"Vzz_1e21_V_per_m2": 2.7, "asymmetry": 0.02, "isotope": "2H", "quadrupole_coupling_size_MHz": 0.187, "highest_NQR_line_MHz": 0.141}, "H14": {"Vzz_1e21_V_per_m2": 2.71, "asymmetry": 0.04, "isotope": "2H", "quadrupole_coupling_size_MHz": 0.188, "highest_NQR_line_MHz": 0.143}, "H15": {"Vzz_1e21_V_per_m2": 2.69, "asymmetry": 0.04, "isotope": "2H", "quadrupole_coupling_size_MHz": 0.186, "highest_NQR_line_MHz": 0.141}, "H16": {"Vzz_1e21_V_per_m2": 2.66, "asymmetry": 0.02, "isotope": "2H", "quadrupole_coupling_size_MHz": 0.184, "highest_NQR_line_MHz": 0.139}, "H17": {"Vzz_1e21_V_per_m2": 2.7, "asymmetry": 0.03, "isotope": "2H", "quadrupole_coupling_size_MHz": 0.187, "highest_NQR_line_MHz": 0.142}, "O": {"Vzz_1e21_V_per_m2": -17.2, "asymmetry": 0.17, "Vzz_axis": "at 90° to its shortest bond (to C)", "isotope": "17O", "quadrupole_coupling_size_MHz": 10.7, "highest_NQR_line_MHz": 3.18}, "S": {"Vzz_1e21_V_per_m2": 15.8, "asymmetry": 0.53, "isotope": "33S", "quadrupole_coupling_size_MHz": 26.6, "highest_NQR_line_MHz": 13.9}}}, "ground_state": {"method": "r²SCAN+rVV10", "program": "dft", "energy_above_hull_meV_per_atom": 101, "magnetic_order": "none"}, "notes_on_the_results": {"notes": ["By Löwdin's projections, O's p orbital along the axis of Vzz holds 1.86 electrons, and the two across it 1.45 each on average. These counts move charge from anions to cations, so they compare only between sites with like neighbours, and to about 0.03 electron. In our tests such counts followed large changes of a gradient, but not always those of about 10%.", "Where the asymmetry is near 1, Vzz's sign and axis say little."]}, "run_times": {"this_property": ["r²SCAN+rVV10 single point with electric field gradients (62 atoms, 80 k-points): 23 s on 16 vCPUs (AMD EPYC).", "r²SCAN+rVV10 single point (62 atoms, 80 k-points): 40 s on 16 vCPUs (AMD EPYC).", "Together these used 17 vCPU-minutes."]}}